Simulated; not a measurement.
{"formula": "Sr4N2Te", "space_group": "Cmcm", "property": "band gap", "method": {"name": "HSE06, without phonons or spin–orbit coupling, but for the values that name the coupling", "program": "dft", "known_error": "In our tests on 150 semiconductors to which it gave 1 to 4 eV, HSE06 missed the measured gap by 0.3 eV on average, and was up to about 1 eV too narrow in ionic ones."}, "notes": ["The change that spin–orbit coupling makes to the gap is from HSE06 made self-consistent with it.", "Coordinates of k are in the reciprocal axes of the conventional cell."], "structure": {"cell": {"a": 4.074, "b": 13.152, "c": 13.29}, "sites": [["Sr", "4a", 0, 0, 0], ["Sr", "4c", 0, 0.4219, 0.25], ["Sr", "8f", 0, 0.2624, 0.5972], ["N", "8f", 0, 0.3601, 0.0665], ["Te", "4c", 0, 0.1086, 0.25]], "relaxed_in": "r²SCAN+rVV10", "starting_structure": "a calculated one from the Alexandria database"}, "values": {"band_gap_eV": 1.05, "gap_type": "indirect", "valence_top_at": "zone-boundary point k = (0, 1, 0)", "conduction_bottom_at": "Γ", "least_direct_gap_eV": 1.36, "least_direct_gap_at": "Γ", "band_gap_with_spin_orbit_eV": 1.04, "least_direct_gap_with_spin_orbit_eV": 1.35}, "ground_state": {"method": "r²SCAN+rVV10", "program": "dft", "energy_above_hull_meV_per_atom": 82, "band_gap_eV": 0.57, "band_gap_with_spin_orbit_eV": 0.56, "magnetic_order": "none"}, "run_times": {"this_property": ["HSE06 single point with band energies (14 atoms, 40 k-points, bands at 4 k-points): 23 s on 16 vCPUs (AMD EPYC).", "HSE06 single point (14 atoms, 12 k-points): 8 s on 16 vCPUs (AMD EPYC).", "HSE06+SOC single point (14 atoms, 12 k-points): 38 s on 16 vCPUs (AMD EPYC).", "Together these used 18 vCPU-minutes."]}}